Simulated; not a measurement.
{"formula": "Li4Ba3As4", "space_group": "Immm", "property": "refractive index and optical absorption", "method": {"name": "r²SCAN by independent particles, moved to HSE06's gap, without excitons, local fields, phonons or spin–orbit coupling", "program": "dft", "known_error": "In our tests on 54 crystals with direct gaps over 1.2 eV, it missed the refractive index measured below the gap by 3% on average, while Abbe numbers were about a quarter too high, and absorption near the edge was often only half the measured."}, "notes": ["Local fields, which are strong in a molecule or a molecular ion, would lower the index most along its bonds, and can halve the birefringence.", "Coordinates of k are in the reciprocal axes of the conventional cell."], "caution": "Some of these results are doubtful; see the notes after them.", "values": {"refractive_index_at_long_wavelengths": 2.88, "electronic_permittivity": 8.29, "refractive_index_at_589_nm": 3.16, "refractive_index_at_589_nm_by_polarisation": {"along a": 3.06, "along b": 3.28, "along c": 3.15}, "birefringence_at_long_wavelengths": 0.118, "birefringence_at_589_nm": 0.221, "abbe_number": null, "onset_of_direct_absorption_at_1_per_μm_eV": 1.57, "onset_above_band_gap_eV": 1.04, "onset_of_direct_absorption_at_10_per_μm_eV": 2.7, "direct_absorption_at_589_nm_per_μm": 6.8, "efficiency_of_an_ideal_solar_cell_0.5_μm_thick_by_direct_absorption_percent": 8.4}, "structure": {"cell": {"a": 4.717, "b": 7.209, "c": 15.751}, "sites": [["Li", "8l", 0, 0.3051, 0.3216], ["Ba", "2a", 0, 0, 0], ["Ba", "4j", 0.5, 0, 0.3689], ["As", "4h", 0, 0.1724, 0.5], ["As", "4i", 0, 0, 0.2127]], "relaxed_in": "r²SCAN", "starting_structure": "a measured one from the Crystallography Open Database"}, "ground_state": {"method": "r²SCAN", "program": "dft", "energy_above_hull_meV_per_atom": 0, "magnetic_order": "none"}, "notes_on_the_results": {"notes": ["Every transition is moved up by 0.33 eV, which makes the least direct gap 0.67 eV, as in HSE06. The band gap in HSE06 is 0.53 eV, and without phonons nothing is absorbed between the two.", "The transition across r²SCAN's least direct gap, at a point near k = (0, 0.47, 0.03), is forbidden or nearly so: its Kane energy 2|p|²/m is under 0.01 eV. The first transition at that point whose mean Kane energy is 1 eV or more lies 2.19 eV higher.", "Direct absorption that is under 1 per μm, but can still matter in a thick piece, begins at the least direct gap of 0.67 eV.", "Some polarisation reaches 1 per μm at 1.55 eV, and at 1.63 eV all of them do, a spread of 0.08 eV. By axis, it is first reached at 1.59 eV along a, 1.55 eV along b and 1.63 eV along c.", "Up to 8 eV, the mean ε₂, smoothed, has a peak of 14 at 4.1 eV.", "Light of 589 nm lies above the direct gap, so the index there is the real part of a complex one, which we haven't tested and which can change fast with the wavelength. The mean index rises by 0.1724 from 656 to 486 nm, for an Abbe number of 12.5, which doesn't count, since the crystal absorbs at or near those wavelengths.", "Sunlight (AM1.5G) offers 65.7 mA/cm² above the band gap of 0.53 eV, of which a film 500 nm thick on a mirror, with no reflection at its front, absorbs 35.9 by direct transitions. With only the radiative loss of a perfect absorber with that gap, a film's efficiency would be 8.4%.", "The onsets share the error of HSE06's gap. In our tests on 27 semiconductors to which it gave under 1 eV, HSE06 missed the measured gap by 0.2 eV on average.", "The remaining notes are on the crystal's structure and ground state.", "In r²SCAN, a gap as narrow as this crystal's is often half the real one, or less."]}, "run_times": {"this_property": ["HSE06 single point with band energies, 3 runs (11 atoms, 72 k-points): from 25 s (bands at 4 k-points) to 39 s (bands at 11 k-points) on 16 vCPUs (AMD EPYC), summing to 98 s.", "r²SCAN single point with independent-particle optics, 2 runs (11 atoms, 135 k-points): 23 s (1 k-point for the optics, 30 empty bands) and 8.3 min (65 empty bands) on 4 vCPUs (AMD EPYC).", "Together these used 61 vCPU-minutes."]}}